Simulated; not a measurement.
{"formula": "CuZnPu2O8", "space_group": "Cmmm", "property": "relaxed structure and formation energy", "method": {"name": "r²SCAN", "program": "dft", "known_error": "On compounds of Pa to Cm in our tests, with or without rVV10, it missed over 50 measured formation enthalpies by 0.07 to 0.08 eV per atom and 147 volumes by 2.2% on average."}, "notes": ["A learned potential took the relaxation's first steps, and DFT finished it. No distortion of lower symmetry was looked for, except any that an order of spins or orbitals brings, so the crystal may be unstable against one.", "The values with spin–orbit coupling rest on a further run, with no atom moved and the spins started along c. All the others leave it out. With Pa to Cm we haven't tested the coupling's effect on the formation energy against measurement, and it can differ much between functionals and between programs.", "The hull is built from a list of measured and predicted phases of these elements, in the same method. Most of those were relaxed by a learned potential and then loosely by DFT, which in a few left the potential's cell as it was.", "In our tests the cohesive energies of 22 transition metals missed by 0.4 eV per atom on average, and a compound carries its elements' errors in proportion.", "In our tests the cohesive energies of Th to Cm missed by up to 1 eV per atom.", "The density takes Pu's mass number as 244.", "A label such as O1 counts that element's sites, in the structure's order.", "Our list of phases has no other structure of this formula, so none was compared.", "A partly filled 5f shell has several states in r²SCAN, and a calculation can end in one that is up to 0.1 eV per atom above the lowest, with another gap and another ranking of the magnetic orders.", "The moments on plutonium are the spins alone, without the orbital moment, which opposes the spin and is usually as large or larger. The real moments on plutonium, and their order, may be quite different, or they may vanish.", "Plutonium has no stable isotope, so this crystal is radioactive.", "r²SCAN can choose the wrong magnetic order, or give one to a crystal that really has none."], "caution": "Some of these results are doubtful; see the notes after them.", "values": {"formation_energy_eV_per_atom": -2.131, "energy_above_hull_meV_per_atom": 70, "cohesive_energy_eV_per_atom": 5.01, "band_gap_eV": 0.27, "gap_is_direct": false, "least_direct_gap_eV": 0.39, "density_g_per_cm3": 8.5, "volume_Å3_per_atom": 12.13, "magnetic_order": "ferrimagnetic", "kind_of_order_is_decided_in_this_method": false, "net_moment_μB_per_formula_unit": 3.0, "formation_energy_with_spin_orbit_eV_per_atom": -2.204, "band_gap_with_spin_orbit_eV": 0.26, "dimensions_of_bonding": 3, "is_polar": false, "nearest_neighbours_Å": {"Cu–O": 1.88, "Pu–O": 1.88, "Zn–O": 1.9}, "neighbours": {"Cu": "6 O (2 at 1.88 and 4 at 2.22 Å, the nearest two 180° apart) [CuO₆ octahedron, uneven bonds, angles 76 to 104°]", "Zn": "6 O (2 at 1.90 and 4 at 2.24 Å, the nearest two 180° apart) [ZnO₆ octahedron, uneven bonds, angles 76 to 104°]", "Pu": "6 O (2 at 1.88 and 4 at 2.18 Å, the nearest two 180° apart) [PuO₆ octahedron, uneven bonds, angles 72 to 107°]", "O1": "1 Cu at 1.88 Å and 2 Pu at 2.18 Å", "O2": "1 Zn at 1.90 Å and 2 Pu at 2.18 Å", "O3": "1 Pu at 1.88 Å, 1 Cu at 2.22 Å and 1 Zn at 2.24 Å"}, "shortest_distances_of_other_pairs_Å": {"Pu–Pu": 3.5, "Cu–Zn": 3.51, "Cu–Pu": 3.63, "Zn–Pu": 3.64}, "lowest_mixture_of_other_formulas": [{"formula": "PuO2", "space_group": "Fm-3m", "share_of_atoms": 0.5, "formation_energy_eV_per_atom": -3.581, "structure_is_from": "the Materials Project"}, {"formula": "Cu2ZnO4", "space_group": "Fd-3m", "share_of_atoms": 0.292, "formation_energy_eV_per_atom": -0.931, "structure_is_from": "the Materials Project"}, {"formula": "O2", "space_group": "C2/m", "share_of_atoms": 0.125, "formation_energy_eV_per_atom": -0.028, "structure_is_from": "the Materials Project"}, {"formula": "ZnO", "space_group": "P6_3mc", "share_of_atoms": 0.083, "formation_energy_eV_per_atom": -1.636, "structure_is_from": "the Materials Project"}], "energy_above_that_mixture_meV_per_atom": 70}, "structure": {"cell": {"a": 6.366, "b": 6.512, "c": 7.025}, "sites": [["Cu", "2a", 0, 0, 0], ["Zn", "2d", 0, 0, 0.5], ["Pu", "4l", 0, 0.5, 0.2492], ["O", "4g", 0.2952, 0, 0], ["O", "4h", 0.299, 0, 0.5], ["O", "8n", 0, 0.2109, 0.2488]], "relaxed_in": "r²SCAN", "before_relaxation": {"source": "a calculated one from the Alexandria database", "space_group": "Cmmm", "cell": {"a": 6.514, "b": 6.636, "c": 6.95}, "sites": [["Cu", "2a", 0, 0, 0], ["Zn", "2d", 0, 0, 0.5], ["Pu", "4l", 0, 0.5, 0.2488], ["O", "4g", 0.2996, 0, 0], ["O", "4h", 0.3026, 0, 0.5], ["O", "8n", 0, 0.2112, 0.2513]]}}, "notes_on_the_results": {"notes": ["Through its 6 O, Cu shares edges with 2 Zn, and corners with 8 Pu. Through its 6 O, Zn shares edges with 2 Cu, and corners with 8 Pu. Through its 6 O, Pu shares edges with 2 Pu, and corners with 4 Cu and 4 Zn.", "The formation energy is relative to fcc Cu, hcp Zn, distorted δ-Pu (not its usual form, antiferromagnetic in r²SCAN, unlike the real metal) and O₂ molecules.", "The magnetic order is undecided, since the lowest states are too close to rank with confidence.", "The gap depends on the order: in r²SCAN and on the same k-points, another state, with opposed spins and no net moment, has a gap that is 0.40 eV wider.", "A distortion to a lower symmetry strains the crystal by up to 0.8% and shifts atoms by up to 0.09 Å, which is averaged out in the structure that is given.", "The band gap is indirect, from a point near k = (0.45, 0.53, 0.37) to the zone-boundary point k = (0, 1, 0). Both edges of the gap belong to the majority spin. The least direct gap within one spin lies at a point near k = (0.02, 1, 0.23). r²SCAN puts the filled 5f levels of plutonium too high and the empty ones too low, so the real gap may be much wider than r²SCAN's, as it was by 1.5 to 2 eV in our tests of three dioxides. Here k is in the reciprocal axes of the conventional cell.", "Spin–orbit coupling changes the gap by at most a third, and on average narrows the direct gaps by under a third of the least one, so the bands are taken not to be inverted by it."]}, "run_times": {"relaxation_and_ground_state": ["The learned potential PET-OMat, first guess at the structure, which DFT may not use (12 atoms): 10 s on 4 vCPUs (AMD EPYC).", "r²SCAN single point, 6 runs (12 atoms): from 28 s (144 k-points, light settings) to 1.7 min (144 k-points, spin-polarised, light settings) on 4 vCPUs, summing to 4.7 min.", "r²SCAN single point, 29 runs (spin-polarised): from 9 s to 3.6 min (both of those: 24 atoms, 64 k-points, light settings) on 16 vCPUs, summing to 33 min.", "r²SCAN relaxation, 4 runs (spin-polarised): from 90 s (12 atoms, 256 k-points, 9 steps) to 7.9 min (24 atoms, 72 k-points, 17 steps) on 16 vCPUs (AMD EPYC), summing to 14 min.", "r²SCAN single point with band energies, 3 runs (12 atoms, 256 k-points, spin-polarised): from 44 s (bands at 53 k-points) to 1.7 min (bands at 274 k-points) on 16 vCPUs, summing to 3.2 min.", "r²SCAN single point with band energies (12 atoms, 90 k-points, bands at 24 k-points, spin-polarised): 57 s on 4 vCPUs (AMD EPYC).", "r²SCAN+SOC single point with band energies, 2 runs (12 atoms, 90 k-points): 3.6 min (bands at 24 k-points) and 11 min (with a search for the band edges over many further k-points) on 16 vCPUs (Intel Xeon).", "Together these used 18 vCPU-hours."]}}